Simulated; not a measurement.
{"material": "rutile TiO₂ with 1 B for Ti and 1 Ta for Ti in 16 formula units, in the lowest arrangement found, stress-free", "wanted": "its permittivity, soft modes and gap, as a capacitor's dielectric", "series": ["rutile TiO₂ with 1 M for Ti and 1 Ta for Ti in 16 formula units, in the lowest arrangement found, stress-free: M changes", "rutile TiO₂ with n times 1 B for Ti and 1 Ta for Ti, in the lowest arrangement found, stress-free: the share changes", "rutile TiO₂ with 1 B for Ti in 16 formula units, made neutral, in the lowest arrangement found, stress-free: what makes it neutral changes", "rutile TiO₂ with 1 B for Ti and 1 M for Ti in 16 formula units, in the lowest arrangement found, stress-free: M changes"], "method": "Plane-wave PAW DFT in VASP 6.6.1 (a patched build, r10), at 0 K and without spin, in a neutral periodic cell, Ti₁₄BTaO₃₂. It has a cutoff of 600 eV, mostly the GW potentials, a correction for Pulay stress, and 8 k-points, moved a quarter of a step off Γ. The learned potential PET-MAD relaxed all 6 distinct arrangements of the added and missing atoms. It then searched for distortions from 190 shaken starts, and PBEsol relaxed its lowest 3 minima and went on from the lowest. The arrangements had two searches, of which the second and longer favoured symmetric ones, and replaced the first only if PBEsol put it 3 meV per formula unit lower. Each functional relaxed the atoms and the lattice itself, and went on downhill wherever a vibration at Γ was unstable, alone or with a strain, whose stiffness was taken from the learned potential. So only distortions with this cell's period were tried. Force constants are by central differences: along all 141 directions in PBEsol, and along the soft and polar ones (16 in r²SCAN+rVV10 and 20 in the LDA) in the others, with PBEsol's between the rest. Optical permittivities and Born charges are by perturbation theory, which VASP doesn't have for meta-GGAs. So each permittivity that is labelled r²SCAN+rVV10 has that functional's structure and forces, but PBEsol's optical part and Born charges on that structure. For fields of 1 MV/cm, the atoms are relaxed at fixed strain under the field's forces on their zero-field Born charges, with the symmetry that the field leaves. Gaps are on a finer mesh through Γ. A hybrid's is for the r²SCAN+rVV10 structure, as PBEsol's gap there plus the hybrid's change from it on a coarse mesh. The dielectric-dependent hybrid is PBE0 with its share of exact exchange set to 1 over PBEsol's mean optical permittivity there.", "definitions": "Permittivities are relative and at fixed strain, for one domain with classical ions at 0 K, and have no part from moving walls, hopping defects or carriers. a, b and c are the conventional axes of the ideal rutile structure, as this cell deforms them. Where it shears them, values along a, b and c are along the three perpendicular directions that lie nearest to them. A mean is a third of the trace. A numerical range is for every force constant being 0.1 eV/Å² stiffer or softer, and a permittivity is given as over a value where a direction that carries a dipole is too flat to resolve. The permittivity between two fields is the change in electric displacement over the change in field, each applied to the relaxed cell. An axis's soft mode is the lowest transverse vibration that gives at least a tenth of the ions' permittivity along it, or else the one that gives most. Where several give about a tenth, a slight change in the forces can change which that is. A negative frequency is an imaginary one. A polar distortion is one that allows a polarisation which the ions on their ideal sites wouldn't, and may be only a dopant's off-centring. Shifts are from the nearest ideal sites, less the anions' mean shift. Their polarisation has no part from the electrons, and includes that of the atoms that move around a dopant or vacancy, which isn't ferroelectricity. Space groups hold within 0.012 Å, and coordinations are Hoppe's effective ones. A cell's framework is the bonds of the cations on Ti's sites, up to 1.3 times each one's mean length. The cell counts as its phase while it keeps most of the ideal framework's bonds, gains few others, and keeps roughly its shape, so it may be tilted, distorted, or rebuilt around a dopant.", "known_errors": ["Against measurements, where the first method is judged by marks that were set beforehand. In these checks alone, a cell with any polar distortion counts as having a 1/ε of 0, since none of the measured crystals is ferroelectric.", "1/ε of rutile, anatase, SnO₂ and GeO₂ at room temperature, in r²SCAN+rVV10, PBEsol and the LDA: 7 values are off by a mean 27%, 31% and 21%, or with signs −23%, −31% and −19% (mark 20%). That misses.", "1/ε of rutile, titanates and BaZrO₃ under 50 K, in r²SCAN+rVV10, PBEsol and the LDA: 6 values are off by a mean 32%, 49% and 31%, or with signs −27%, −49% and −2.7% (mark 20%). That misses.", "1/ε between undoped oxides or their axes, in r²SCAN+rVV10, PBEsol and the LDA: 20 changes are off by 23%, 24% and 26% of their mean size (mark 50%); the sign is right in 20, 20 and 20 of 20 (mark 80%). That passes. Scored again afterwards, with each polar cell's own permittivity: 20 changes are off by 24%, 26% and 26% of their mean size; the sign is right in 20, 19 and 20 of 20.", "1/ε with doping or alloying, in rutile, perovskites and MgO, where Al in rutile has only a sign, in r²SCAN+rVV10, PBEsol and the LDA: 7 changes are off by 132%, 122% and 136% of their mean size (mark 50%); the sign is right in 8, 5 and 7 of 10 (mark 80%). That misses. Scored again afterwards, with each polar cell's own permittivity: 7 changes are off by 62%, 72% and 63% of their mean size; the sign is right in 8, 6 and 7 of 10.", "SrTiO₃'s permittivity between ±1 MV/cm at room temperature, from a fit that is probably extrapolated, and which of two directions in rutile a field lowers more, in r²SCAN+rVV10, PBEsol and the LDA: 1 value is off by 39%, 54% and 17%, or with signs 39%, 54% and 17% (mark 30%); the sign is right in 1, 1 and 1 of 1 (mark 100%). That misses.", "Undoped oxides' soft modes at room temperature, in r²SCAN+rVV10, PBEsol and the LDA: 11 values are off by a mean 17%, 27% and 15%, or with signs −14%, −27% and −9% (mark 15%). That misses.", "Undoped oxides' lattice constants at room temperature, in r²SCAN+rVV10, PBEsol and the LDA: 12 values are off by a mean 0.2%, 0.3% and 1.2%, or with signs −0.2%, −0.3% and −1.2% (mark 0.5%). That passes.", "Undoped oxides' optical permittivity, which for the first method is PBEsol's on its structure, in r²SCAN+rVV10, PBEsol and the LDA: 7 values are off by a mean 15%, 16% and 15%, or with signs 15%, 16% and 15% (mark 10%). That misses.", "Undoped oxides' gaps, mostly optical ones, in HSE06, the dielectric-dependent hybrid, r²SCAN+rVV10, PBEsol and the LDA: 18 values are off by a mean 8%, 6%, 29%, 42% and 40%, or with signs −2.6%, 3.0%, −29%, −42% and −40% (mark 10%); 11 changes are off by 38%, 20%, 38%, 48% and 43% of their mean size (mark 50%); the sign is right in 10, 11, 10, 9 and 10 of 11 (mark 80%). That passes.", "Undoped rutile TiO₂ is much too soft here. Its permittivity in r²SCAN+rVV10 is about 270 along a and 440 along c, against a measured 90 and 167 at room temperature, and 115 and 251 at 4 K (Samara and Peercy). So it probably turns polar too readily with strain or dopants. In PBEsol even the stress-free crystal distorts, by its vibration at (½, ½, ¼), which the real one doesn't.", "A ferroelectric cell's permittivity is that of one frozen domain. So a dopant or strain that makes it more polar can lower it here, and yet raise it at room temperature, by bringing the Curie point nearer. No such permittivity has a check against measurements.", "A finer k-mesh moved a soft mode's force constant by up to 0.1 eV/Å² in rutile, anatase and SrTiO₃, which is about 3% of a permittivity of 100, and 30% of one of 1,000. Equivalent axes can differ by as much. Four cases were repeated whole on finer meshes, which moved their gaps by under 1%.", "In the first 63 repeats in Quantum ESPRESSO, with other potentials, PBEsol's 1/ε differed by a median 3%. Soft crystals differed more: KTaO₃'s permittivity was about 330 here and 2,500 there, and BaO's 109 and 75.", "A doped cell is one arrangement, and not an average over them. So the arrangement, and the cell's shape, can decide the sign of a change, and of a trend with the share.", "The learned potential slightly favours polar forms. Of the first 135 cells that were searched again from another seed, two ended lower, by 1 and 4 meV per formula unit. "], "doubts": ["Some of these results are doubtful; see the notes after them."], "static_permittivity_along_a_b_c": {"r²SCAN+rVV10": [132, 134, 174], "PBEsol": [150, 162, 258], "LDA": [112, 116, 158]}, "mean_static_permittivity": {"r²SCAN+rVV10": 146, "PBEsol": 190, "LDA": 129}, "principal_static_permittivities": {"r²SCAN+rVV10": [121, 143, 175], "PBEsol": [111, 198, 261], "LDA": [111, 117, 158]}, "optical_permittivity_along_a_b_c": {"PBEsol on the r²SCAN+rVV10 structure": [6.71, 6.78, 7.88], "PBEsol": [6.64, 6.72, 7.84], "LDA": [6.79, 6.85, 7.92]}, "along c (the most polarisable axis in PBEsol)": {"static_permittivity's_numerical_range": {"r²SCAN+rVV10": [165, 186], "PBEsol": [235, 288], "LDA": [151, 167]}, "permittivity_between_fields_of_±1_MV_per_cm": {"r²SCAN+rVV10": 155, "PBEsol": 200, "LDA": 144}, "polarisation_gained_in_each_field_uC_per_cm2": {"r²SCAN+rVV10": [13.39, 13.88], "PBEsol": [17.01, 18.31], "LDA": [12.47, 12.86]}, "energy_stored_in_each_field_J_per_cm3": {"r²SCAN+rVV10": [6.32, 6.64], "PBEsol": [7.52, 8.24], "LDA": [5.93, 6.19]}}, "soft_mode_along_a_b_c_per_cm": {"r²SCAN+rVV10": [68, 75, 78], "PBEsol": [60, 60, 65], "LDA": [71, 77, 84]}, "its_share_of_the_ions'_permittivity": {"r²SCAN+rVV10": [0.37, 0.19, 0.29], "PBEsol": [0.38, 0.31, 0.45], "LDA": [0.27, 0.18, 0.26]}, "the_cell's_lowest_and_highest_optical_vibration_per_cm": {"PBEsol": [60, 1190]}, "gap_eV": {"r²SCAN+rVV10": 2.34, "PBEsol": 2.0, "LDA": 1.96, "HSE06": 3.54, "dielectric-dependent hybrid": 3.25}, "dielectric-dependent_hybrid's_share_of_exact_exchange": 0.14, "space_group": {"r²SCAN+rVV10": "P1, with a polar distortion", "PBEsol": "P1, with a polar distortion", "LDA": "P1, with a polar distortion"}, "a_b_c_A": {"r²SCAN+rVV10": [4.589, 4.627, 2.944], "PBEsol": [4.597, 4.638, 2.935], "LDA": [4.554, 4.593, 2.915]}, "angles_deg": {"r²SCAN+rVV10": [90.0, 90.0, 90.2], "PBEsol": [90.0, 90.0, 90.3], "LDA": [90.0, 90.0, 90.2]}, "volume_per_formula_unit_A3": {"r²SCAN+rVV10": 31.25, "PBEsol": 31.29, "LDA": 30.49}, "mean_polar_shift_of_Ti_along_a_b_c_A": {"r²SCAN+rVV10": [0.007, -0.022, -0.014], "PBEsol": [0.004, -0.016, -0.013], "LDA": [0.01, -0.024, -0.013]}, "polarisation_of_the_ions'_shifts_by_formal_charges_uC_per_cm2": {"r²SCAN+rVV10": 15.5, "PBEsol": 14.6, "LDA": 16.6}, "what_explains_them_in_r²SCAN+rVV10": {"by_element": {"Ti": {"mean_bond_A": 1.947, "shortest_bond_A": 1.768, "coordination": 5.8, "largest_shift_A": 0.18, "mean_PBEsol_born_charge_along_a_b_c_e": [5.9, 5.98, 7.21]}, "Ta": {"mean_bond_A": 1.973, "shortest_bond_A": 1.848, "coordination": 5.7, "largest_shift_A": 0.14, "mean_PBEsol_born_charge_along_a_b_c_e": [7.4, 8.05, 7.43]}, "B": {"mean_bond_A": 1.387, "shortest_bond_A": 1.377, "coordination": 3.0, "largest_shift_A": 1.15, "mean_PBEsol_born_charge_along_a_b_c_e": [3.16, 1.53, 3.73]}, "O": {"largest_shift_A": 0.31, "mean_PBEsol_born_charge_along_a_b_c_e": [-2.91, -2.92, -3.5]}}, "framework's_bonds": {"ideal": 96, "lost": 3, "new": 0}, "valence_edge": {"over_the_mean_potential_at_the_oxygen_cores_eV": 122.74, "elements'_shares": {"O": 0.97}}, "conduction_edge": {"over_the_mean_potential_at_the_oxygen_cores_eV": 125.08, "elements'_shares": {"Ti": 0.95, "O": 0.05}}}, "changes": {"from": "rutile TiO₂, stress-free", "1000 over the mean static permittivity": {"r²SCAN+rVV10": 3.7, "PBEsol": 3.2, "LDA": 3.7, "methods_agree_on_the_sign": "yes"}, "the permittivity between fields of ±1 MV/cm along the most polarisable axis": {"r²SCAN+rVV10": -149.0, "PBEsol": -215.0, "LDA": -128.0, "methods_agree_on_the_sign": "yes"}, "the gap, in eV": {"r²SCAN+rVV10": 0.13, "PBEsol": 0.13, "LDA": 0.12, "HSE06": 0.14, "dielectric-dependent hybrid": 0.25, "methods_agree_on_the_sign": "yes"}}, "r²SCAN+rVV10_structure": {"cell_A": [[4.577, 4.617, 5.886], [4.581, 4.617, -5.889], [-4.597, 4.637, -5.887]], "fractional_positions": {"Ti": "0.1162 0.3876 0.9783; 0.0000 0.0021 0.9971; 0.3731 0.1319 0.9885; 0.1195 0.8692 0.5072; 0.9917 0.5125 0.4868; 0.3840 0.6175 0.5088; 0.6361 0.3693 0.5046; 0.8668 0.1249 0.5033; 0.2568 0.7479 0.0116; 0.6304 0.8716 0.0065; 0.5008 0.5005 0.0011; 0.8752 0.6289 0.9971; 0.7609 0.2457 0.0123; 0.7360 0.7602 0.5060", "Ta": "0.2622 0.2363 0.5021", "B": "0.3816 0.0095 0.3688", "O": "0.0993 0.0988 0.4959; 0.2284 0.2740 0.6976; 0.4755 0.0327 0.7221; 0.0333 0.4736 0.3109; 0.1145 0.5830 0.0202; 0.2934 0.1856 0.3126; 0.1487 0.1542 0.9950; 0.3470 0.3518 0.9953; 0.6036 0.0944 0.0199; 0.0309 0.9683 0.8062; 0.2787 0.7274 0.8022; 0.1602 0.6525 0.5069; 0.3445 0.8650 0.4788; 0.5301 0.4768 0.8021; 0.2210 0.7787 0.1956; 0.4010 0.4080 0.4907; 0.5966 0.6047 0.4974; 0.7753 0.2260 0.8063; 0.4786 0.5277 0.1960; 0.6630 0.1604 0.5062; 0.8559 0.3497 0.5045; 0.7225 0.2814 0.1963; 0.9738 0.0246 0.1962; 0.7527 0.7544 0.7167; 0.9717 0.5311 0.6956; 0.4990 0.9800 0.3109; 0.4080 0.8976 0.0149; 0.7826 0.7232 0.3108; 0.6567 0.6519 0.0039; 0.8504 0.8473 0.0028; 0.9134 0.3926 0.0161; 0.8984 0.9071 0.4932"}}, "notes_on_the_results": {"doubts": ["In r²SCAN+rVV10, PBEsol and the LDA the cell is polar, so its permittivity may be a frozen ferroelectric's, and far from that at room temperature."]}, "run_times": ["a search with the learned potential PET-MAD, 3 runs (48 atoms): 175 to 246 s each on 16 vCPUs (AMD EPYC, Intel Xeon).", "a search with the learned potential PET-MAD, 3 runs (48 atoms): 310 to 381 s each on 32 vCPUs (AMD EPYC, Intel Xeon).", "PBEsol relaxation in VASP, 19 runs (48 atoms): 113 to 1,282 s each on 32 vCPUs (AMD EPYC, Intel Xeon).", "PBEsol forces on displaced atoms in VASP, 35 runs (48 atoms): 1,120 to 3,565 s each on 32 vCPUs (AMD EPYC, Intel Xeon).", "r²SCAN+rVV10 relaxation in VASP, 5 runs (48 atoms): 374 to 1,970 s each on 32 vCPUs (AMD EPYC).", "PBEsol permittivity and Born charges by perturbation theory in VASP, 3 runs (48 atoms): 1,040 to 4,058 s each on 32 vCPUs (AMD EPYC).", "r²SCAN+rVV10 forces on displaced atoms in VASP, 14 runs (48 atoms): 645 to 2,644 s each on 32 vCPUs (AMD EPYC, Intel Xeon).", "r²SCAN+rVV10 relaxation under constant forces in VASP, 4 runs (48 atoms): 1,739 to 2,214 s each on 32 vCPUs (AMD EPYC).", "r²SCAN+rVV10 levels on a fine mesh in VASP (48 atoms): 1,600 s on 32 vCPUs (Intel Xeon).", "PBEsol relaxation under constant forces in VASP, 2 runs (48 atoms): 1,022 to 1,151 s each on 32 vCPUs (AMD EPYC).", "PBEsol levels on a fine mesh in VASP, 4 runs (48 atoms): 609 to 814 s each on 32 vCPUs (Intel Xeon).", "LDA relaxation in VASP, 3 runs (48 atoms): 203 to 1,041 s each on 32 vCPUs (AMD EPYC).", "LDA forces on displaced atoms in VASP, 12 runs (48 atoms): 211 to 2,309 s each on 32 vCPUs (AMD EPYC, Intel Xeon).", "LDA permittivity and Born charges by perturbation theory in VASP (48 atoms): 3,605 s on 32 vCPUs (Intel Xeon).", "LDA relaxation under constant forces in VASP, 2 runs (48 atoms): 553 to 613 s each on 32 vCPUs (AMD EPYC, Intel Xeon).", "LDA levels on a fine mesh in VASP (48 atoms): 710 s on 32 vCPUs (Intel Xeon).", "HSE06 single point in VASP, 3 runs (48 atoms): 2,773 to 5,020 s each on 32 vCPUs (AMD EPYC).", "dielectric-dependent hybrid single point in VASP (48 atoms): 2,619 s on 32 vCPUs (AMD EPYC)."]}